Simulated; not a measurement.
{"formula": "MgTi2O5", "space_group": "Cmcm", "property": "orbital make-up of the electronic states", "method": {"name": "r²SCAN, with Löwdin's projections of the states", "program": "our DFT code", "known_error": "In our tests on 61 crystals, our DFT code and VASP agreed within 0.05 eV on a centre and 1 point on a share nine times in ten, but another choice of orbitals often changes a share by 10 to 60% of itself, and typically moves a centre by 0.1 eV, or by 0.3 for an early metal's d and 0.7 for a metal's p."}, "notes": ["Our DFT code projects the states on free atoms' orbitals, made orthogonal by Löwdin's method, and our own script averages over energy, so counts and shares are approximate.", "A shell's centre is the mean energy of the middle 80% of its filled states, over all its element's atoms, and its marks are the means around their 10% and 90% points. Its count includes its share of the bonds, so a formally empty shell has one too.", "What a shell has below the lowest energy that is counted, as in the 2s bands of N, O and F, is left out, so its count can be short.", "Energies are from the valence-band top, and states are counted down to −12 eV. A shell may have gaps between its marks, so its centre is a mean and needn't be a level. Weight in a distant band can pull a mark far out, and the centre too.", "The shares of the highest filled and the lowest empty state are means over any states that are degenerate with them. Those within 0.3 eV can differ, since a flatter band nearby can outweigh that state.", "The rest of the states lies in shells that aren't named, such as most elements' outer s, or in no orbital, as between the atoms. Most metals' empty p shells aren't projected on, so their neighbours' counts and shares take in part of that weight.", "The remaining notes are on the crystal's structure and ground state.", "In a wide-gap oxide of Ti, V, Nb, Ta, Mo or W, the gap in r²SCAN is typically 0 to 15% below the measured edge of absorption, by our tests."], "values": {"filled_shells": {"Ti 3d": {"electrons_per_atom": 1.9, "centre_eV": -2.94, "lower_mark_eV": -4.2, "upper_mark_eV": -1.2}, "O 2p": {"electrons_per_atom": 5.0, "centre_eV": -2.09, "lower_mark_eV": -4.0, "upper_mark_eV": -0.5}}, "shares_within_0.3_eV_of_the_valence_band_top_percent": {"O 2p": 96, "Ti 3d": 2, "the rest": 2}, "shares_within_0.3_eV_of_the_conduction_band_bottom_percent": {"Ti 3d": 94, "O 2p": 5, "the rest": 1}, "shares_of_the_highest_filled_state_percent": {"O 2p": 96, "Ti 3d": 3, "the rest": 1}, "shares_of_the_lowest_empty_state_percent": {"Ti 3d": 96, "O 2p": 3, "the rest": 1}}, "structure": {"cell": {"a": 3.728, "b": 9.724, "c": 10.015}, "sites": [["Mg", "4c", 0, 0.196, 0.25], ["Ti", "8f", 0, 0.1328, 0.5672], ["O", "4c", 0, 0.7833, 0.25], ["O", "8f", 0, 0.0465, 0.113], ["O", "8f", 0, 0.3137, 0.0623]], "relaxed_in": "r²SCAN", "starting_structure": "a calculated one from the Materials Project"}, "ground_state": {"method": "r²SCAN", "program": "our DFT code", "energy_above_hull_meV_per_atom": 0, "magnetic_order": "none"}, "run_times": {"this_property": ["Our DFT code, r²SCAN single point with density of states (16 atoms, 147 k-points, 1,536-point k-mesh for the density of states): 28 s on 16 vCPUs (AMD EPYC)."]}}